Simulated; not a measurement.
{"formula": "LaAgGa6", "space_group": "P4/mmm", "property": "optical response and colour of a metal", "method": {"name": "r²SCAN", "program": "dft", "known_error": "In our tests on 21 metals, its reflectance near 633 nm missed the measured one by 4 percentage points in the median, but by 19 to 28 in copper, TiN and AuAl₂, and in an earlier test by 38 in VN."}, "notes": ["The spectrum is that of independent particles, without local fields or spin–orbit coupling. The free electrons' damping isn't calculated, but taken as 0.1 eV. The transitions between bands are smeared by 0.1 eV, and their lifetimes, which would smooth peaks and dips, are left out.", "A reflectance is a flat surface's at normal incidence, and the colour is that of its mirror reflection in daylight. They and ε are means over polarisations. The film is free-standing and has that mean ε, and the sunlight is AM1.5G. The sphere is far smaller than the wavelength, and a value for a range is a mean over photon energy. The dip is the lowest clear local minimum from 390 to 750 nm, and its place is only rough.", "r²SCAN misplaces the f levels of La, so the transitions from or to them are unreliable.", "The lowest plasmon is taken as the first energy at which ε₁ rises through zero with an ε₂ under 2, or under 5 if that zero is sharp. The strongest peak of energy loss can lie far higher. Over 8 eV ε₁ often grazes zero, so the plasmon can be many eV wide, and another zero could have counted. Its energy hasn't been tested against measurement."], "structure": {"cell": {"a": 4.54, "c": 7.67}, "sites": [["La", "1a", 0, 0, 0], ["Ag", "1b", 0, 0, 0.5], ["Ga", "2h", 0.5, 0.5, 0.159], ["Ga", "4i", 0, 0.5, 0.3245]], "relaxed_in": "r²SCAN", "starting_structure": "a calculated one from the Alexandria database"}, "values": {"unscreened_plasma_energy_of_free_electrons_eV": 4.43, "least_unscreened_plasma_energy_over_polarisations_eV": 3.43, "polarisation_of_plasmon_and_onset": "across c", "lowest_plasmon_eV": 13.4, "interband_onset_eV": null, "reflectance_percent": {"450 nm": 62, "550 nm": 58, "633 nm": 58, "650 nm": 59}, "permittivity_at_633_nm": {"ε1": -1.2, "ε2": 22}, "dip_in_reflectance": {"wavelength_nm": 600, "reflectance_percent": 57}, "interband_ε2": {"0.5 eV": 144, "0.75 eV": 75, "1 eV": 34, "1.25 eV": 30, "1.5 eV": 24, "2 eV": 21, "3 eV": 21, "5 eV": 5.5}, "plasmonic_quality_−ε1/ε2_at_633_nm": 0.06, "colour_CIELAB": {"L*": 81, "a*": 1, "b*": -4, "C*": 4}, "sunlight_absorbed_by_an_opaque_piece_percent": 34, "daylight_through_a_10_nm_film_percent": 18, "width_of_hyperbolic_range_eV": 0.0, "absorption_of_a_small_sphere_in_water_um2_per_um3": {"400 to 700 nm": 11, "700 to 1350 nm": 4.2}, "mean_interband_ε2_from_800_to_2500_nm": 54}, "ground_state": {"method": "r²SCAN", "program": "dft", "energy_above_hull_meV_per_atom": 0, "magnetic_order": "none"}, "notes_on_the_results": {"notes": ["The free electrons' plasma energy is 4.43 eV (4.9 across c and 3.4 along c). The plasmon is given for light polarised across c, where the crystal conducts best. With the transitions between bands, the lowest plasmon lies at 13.40 eV, where that polarisation's ε₁ rises through zero and ε₂, with the free electrons' part, is 0.34.", "For light polarised across c, the ε₂ of the transitions between bands is already over 1 at 0.3 eV, the lowest energy that is looked at, so no onset is given. A clear window, in which it stays under 1 just above the plasmon, is looked for only where the plasmon lies under 5 eV.", "At 633 nm, by axis, ε is −6.1 + 21i across c and 8.7 + 23i along c. Depending on the polarisation, it reflects 61% across c and 51% along c, a contrast of 9 points by the unrounded values.", "The absorption of a small sphere of it in water has no strong, clear peak between 0.5 and 5 eV, but rises to 66 μm² per μm³ by 5 eV. The sphere's plasmon needs ε₁ near −3.5 and a small ε₂.", "From 1.04 eV to 2.72 eV, ε₁ is negative for one polarisation and positive for another. But to count as hyperbolic it has to be larger in size than ε₂ in both, and no such range is 0.05 eV wide. Within that stretch it comes nearest at 1.76 eV, where ε is −10 + 23i across c and 8.8 + 23i along c."]}, "run_times": {"this_property": ["r²SCAN single point with independent-particle optics (8 atoms, 384 k-points, 58 empty bands, k·p interpolation between the k-points): 17 min on 4 vCPUs (AMD EPYC)."]}}